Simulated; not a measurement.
{"formula": "Li2P2S6", "space_group": "C2/m", "property": "electronic permittivity and Born charges", "method": {"name": "HSE06 perturbation theory, with the ions held, on the structure from r²SCAN", "program": "dft", "known_error": "In our tests of HSE06 on 19 crystals without moments, the electronic permittivity was typically 2% from the measured one, and at worst 35% too low."}, "notes": ["The indices and the reflectance, at normal incidence, hold well below the gap and above the vibrations, and the polarisability is by Clausius and Mossotti's relation. A single permittivity is a mean over directions, and the single index and the reflectance follow from the mean electronic permittivity. The principal indices are listed lowest first, and the birefringence is their spread.", "Tensors have x along a and y in the plane of a and b, and a Born tensor is that of the atom at its site's listed position, with a row for each direction of the field. An element's sites are numbered in the structure's order.", "The structure's stability wasn't tested in HSE06.", "The remaining notes are on the crystal's structure and ground state.", "The gap in r²SCAN is typically 20 to 30% too narrow, by our tests."], "structure": {"cell": {"a": 11.231, "b": 7.065, "c": 6.61, "beta": 125.88}, "sites": [["Li", "4g", 0, 0.2423, 0], ["P", "4i", 0.1519, 0, 0.5769], ["S", "4h", 0, 0.2205, 0.5], ["S", "4i", 0.1943, 0, 0.3226], ["S", "4i", 0.3199, 0, 0.9344]], "relaxed_in": "r²SCAN", "starting_structure": "a measured one from the Crystallography Open Database"}, "values": {"electronic_permittivity": 4.42, "refractive_index": 2.1, "principal_refractive_indices": [1.958, 2.093, 2.248], "birefringence": 0.29, "reflectance_below_the_gap": 0.126, "electronic_polarisability_Å3_per_formula_unit": 27.0, "electronic_permittivity_tensor": [[5.03, 0, 0.11], [0, 3.83, 0], [0.11, 0, 4.4]], "born_charges_e": [{"site": "Li", "mean": 1.21, "tensor": [[1.1, 0, -0.07], [0, 1.2, 0], [0.44, 0, 1.33]]}, {"site": "P", "mean": 2.62, "tensor": [[3.74, 0, 0.2], [0, 1.03, 0], [0.23, 0, 3.08]]}, {"site": "S1", "mean": -0.97, "tensor": [[-1.66, 0, -0.16], [0, -0.54, 0], [-0.25, 0, -0.7]]}, {"site": "S2", "mean": -1.42, "tensor": [[-1.77, 0, 0.72], [0, -0.91, 0], [0.2, 0, -1.58]]}, {"site": "S3", "mean": -1.44, "tensor": [[-1.4, 0, -0.68], [0, -0.78, 0], [-0.62, 0, -2.14]]}]}, "ground_state": {"method": "r²SCAN", "program": "dft", "energy_above_hull_meV_per_atom": 16, "magnetic_order": "none"}, "run_times": {"this_property": ["HSE06 single point (10 atoms, 24 k-points): 7 s on 16 vCPUs (Intel Xeon).", "HSE06 DFPT permittivity and Born charges with their ground state (10 atoms, 24 k-points, 64-point k-mesh for the field's response in a reduced basis, 192-point k-mesh for the sum of the electric susceptibility, 2×2×2 k-mesh for the exact exchange in that response): 18 min on 16 vCPUs (Intel Xeon).", "Together these used 4.9 vCPU-hours."]}}